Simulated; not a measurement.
{"formula": "SrCeScO4", "space_group": "Cmc2_1", "property": "band gap", "method": {"name": "HSE06, without phonons or spin–orbit coupling", "program": "dft", "known_error": "We have no test on such magnets, and in our tests on 44 magnetic insulators of 3d metals HSE06 missed the measured gap by 0.7 eV on average."}, "notes": ["The least direct gap is taken within one spin.", "Coordinates of k are in the reciprocal axes of the conventional cell.", "The remaining notes are on the crystal's structure and ground state.", "r²SCAN+U can choose the wrong magnetic order, or give one to a crystal that really has none."], "caution": "The crystal's structure or ground state is in some doubt; see the notes after the results.", "values": {"band_gap_eV": 3.93, "gap_type": "indirect, but nearly direct", "valence_top_at": "Γ", "conduction_bottom_at": "zone-boundary point k = (0, 1, 0)", "least_direct_gap_eV": 3.96, "least_direct_gap_at": "Γ", "sizes_of_the_largest_moments_within_atomic_spheres_μB": {"Ce": 0.93}}, "structure": {"cell": {"a": 5.672, "b": 12.335, "c": 5.847}, "sites": [["Sr", "4a", 0, 0.1049, 0], ["Ce", "4a", 0, 0.3922, 0.026], ["Sc", "4a", 0, 0.2462, 0.5164], ["O", "4a", 0, 0.0834, 0.5779], ["O", "4a", 0, 0.4294, 0.4279], ["O", "8b", 0.2447, 0.273, 0.7709]], "relaxed_in": "r²SCAN+U (U = 1 eV on Ce)", "starting_structure": "a calculated one from the Materials Project"}, "ground_state": {"method": "r²SCAN+U", "program": "dft", "energy_above_hull_meV_per_atom": 35, "band_gap_eV": 1.82, "magnetic_order": "ferromagnetic", "kind_of_order_is_decided_in_this_method": false}, "notes_on_the_results": {"notes": ["Both edges belong to the majority spin.", "The remaining notes are on the crystal's structure and ground state.", "The magnetic order is undecided, since the lowest states are too close to rank with confidence."]}, "run_times": {"this_property": ["HSE06 single point with band energies (14 atoms, 36 k-points, bands at 3 k-points, spin-polarised): 4.4 min on 16 vCPUs (Intel Xeon)."]}}